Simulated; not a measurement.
{"formula": "VRh5Zn2", "space_group": "I4/mmm", "property": "electric field gradients and quadrupole couplings", "method": {"name": "r²SCAN", "program": "dft", "known_error": "In our tests on 74 crystals, 83 quadrupole couplings of various elements lay typically 10% from the measured ones, and within 25% four times in five, though small ones can be far off."}, "notes": ["The gradients are for atoms at rest. Vzz is the tensor's principal value of largest size. A coupling is the size of eQVzz/h, for the isotope's tabulated quadrupole moment Q (Stone, IAEA, INDC(NDS)-0833, 2021). A site's number counts its element's sites in the structure's order."], "caution": "Some of these results are doubtful; see the notes after them.", "structure": {"cell": {"a": 3.906, "c": 14.062}, "sites": [["V", "2a", 0, 0, 0], ["Rh", "2b", 0, 0, 0.5], ["Rh", "8g", 0, 0.5, 0.1253], ["Zn", "4e", 0, 0, 0.2499]], "relaxed_in": "r²SCAN", "starting_structure": "a calculated one from the Alexandria database"}, "values": {"sites": {"V": {"Vzz_1e21_V_per_m2": -1.27, "asymmetry": 0.0, "Vzz_axis": "along c", "isotope": "51V", "quadrupole_coupling_size_MHz": 1.6, "highest_NQR_line_MHz": 0.343}, "Rh1": {"Vzz_1e21_V_per_m2": -4.54, "asymmetry": 0.0}, "Rh2": {"Vzz_1e21_V_per_m2": 4.28, "asymmetry": 0.79}, "Zn": {"Vzz_1e21_V_per_m2": -1.14, "asymmetry": 0.0, "isotope": "67Zn", "quadrupole_coupling_size_MHz": 3.36, "highest_NQR_line_MHz": 1.01}}}, "ground_state": {"method": "r²SCAN", "program": "dft", "energy_above_hull_meV_per_atom": 33, "magnetic_order": "none"}, "notes_on_the_results": {"notes": ["By Löwdin's projections, V's d orbitals hold 3.75 electrons, and dxy + dx²−y² − (dxz + dyz)/2 − dz² is −0.07, with z along the axis of Vzz. These counts move charge from anions to cations, so they compare only between sites with like neighbours, and to about 0.03 electron. A positive imbalance makes Vzz more positive, but uneven p orbitals, which aren't counted, often outweigh it.", "At Rh1, Rh2 and Zn, a coarser mesh of k-points may change the gradient by up to a quarter, or by 0.04 × 10²¹ V/m² where it is small."]}, "run_times": {"this_property": ["r²SCAN single point with electric field gradients (8 atoms, 3,888 k-points): 21 s on 16 vCPUs (AMD EPYC).", "r²SCAN single point with electric field gradients (8 atoms, 1,728 k-points): 34 s on 4 vCPUs (AMD EPYC).", "r²SCAN single point (8 atoms, 800 k-points): 23 s on 4 vCPUs (AMD EPYC).", "Together these used 9.4 vCPU-minutes."]}}